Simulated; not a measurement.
{"formula": "Ba2Co(OH)6", "space_group": "P2_1/c", "property": "band gap and magnetic moments under pressure", "method": {"name": "r²SCAN+U (U = 2.3 eV on Co), from cells of slightly less and more volume with the shape and atoms relaxed, at 0 K", "program": "dft", "known_error": "In our tests of r²SCAN on nine mostly stiff crystals without moments, the gap's dE/d ln V was on average 1.0 eV from the measured one and its dE/dP 7 meV per GPa, though a soft crystal's error per GPa can be many times that, and those tests say nothing of a magnet's slopes."}, "notes": ["The remaining notes are on the crystal's structure and ground state.", "In our tests on oxides, the gap in r²SCAN with a U missed measured ones by 0.5 eV on average, and was about as often too wide as too narrow.", "r²SCAN+U can choose the wrong magnetic order, or give one to a crystal that really has none."], "caution": "Some of these results are doubtful; see the notes after them.", "values": {"gap_slope_with_pressure_meV_per_GPa": -17.6, "gap_slope_with_log_volume_eV": 0.77, "least_direct_gap_slope_with_log_volume_eV": 0.62, "log_moment_slope_with_log_volume": 0.01, "hydrostatic_bulk_modulus_GPa": 43.6}, "structure": {"cell": {"a": 5.984, "b": 6.295, "c": 10.349, "beta": 124.94}, "sites": [["Ba", "4e", 0.2694, 0.0602, 0.7474], ["Co", "2a", 0, 0, 0], ["O", "4e", 0.1645, 0.0137, 0.2433], ["O", "4e", 0.2184, 0.7263, 0.0352], ["O", "4e", 0.3499, 0.2111, 0.0425], ["H", "4e", 0.2739, 0.1733, 0.4675], ["H", "4e", 0.3217, 0.5753, 0.8114], ["H", "4e", 0.3106, 0.7219, 0.9832]], "relaxed_in": "r²SCAN+U (U = 2.3 eV on Co)", "starting_structure": "a measured one from the Crystallography Open Database"}, "ground_state": {"method": "r²SCAN+U", "program": "dft", "energy_above_hull_meV_per_atom": 0, "band_gap_eV": 3.74, "magnetic_order": "antiferromagnetic"}, "notes_on_the_results": {"notes": ["With 2% less and more volume (steps of 0.02 in ln V), and the shape and atoms relaxed, in the same magnetic order, the pressure changes by +0.92 and −0.82 GPa, which is a bulk modulus of 43.6 GPa. Each 1% of volume changes a by 0.28%, b by 0.51% and c by 0.19%, and the angles too.", "The r²SCAN+U gap changes by −15 meV when squeezed and by +15 meV when stretched, so dE/d ln V is 0.77 eV and dE/dP is −17.6 meV per GPa.", "The least direct gap changes by −14 meV when squeezed and by +11 meV when stretched, so its dE/d ln V is 0.62 eV and its dE/dP is −14.3 meV per GPa.", "The integral of the spin density's size, which is 0.20 μB per atom, changes by −0.02% when squeezed and by +0.02% when stretched, so d ln m/d ln V is 0.01.", "A slope of under 1 eV in the volume is within the method's error, so even its sign is unsure."]}, "run_times": {"this_property": ["r²SCAN+U relaxation in a fixed cell, 9 runs (30 atoms, 120 k-points, spin-polarised): from 63 s (3 steps) to 1.8 min (5 steps) on 16 vCPUs (AMD EPYC), summing to 13 min.", "r²SCAN+U single point with band energies, 3 runs (30 atoms, 120 k-points, spin-polarised): from 41 s (bands at 67 k-points) to 56 s (bands at 115 k-points) on 16 vCPUs (AMD EPYC), summing to 2.4 min.", "Together these used 4.0 vCPU-hours."]}}